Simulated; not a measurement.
{"formula": "Rb2KSbSe4", "space_group": "I-42m", "property": "orbital make-up of the electronic states", "method": {"name": "r²SCAN+rVV10, with Löwdin's projections of the states", "program": "our DFT code", "known_error": "In our tests on 61 crystals, our DFT code and VASP agreed within 0.05 eV on a centre and 1 point on a share nine times in ten, but another choice of orbitals often changes a share by 10 to 60% of itself, and typically moves a centre by 0.1 eV, or by 0.3 for an early metal's d and 0.7 for a metal's p."}, "notes": ["Our DFT code projects the states on free atoms' orbitals, made orthogonal by Löwdin's method, and our own script averages over energy, so counts and shares are approximate.", "A shell's centre is the mean energy of the middle 80% of its filled states, over all its element's atoms, and its marks are the means around their 10% and 90% points. Its count includes its share of the bonds, so a formally empty shell has one too.", "Energies are from the valence-band top, and states are counted down to −17 eV. A shell may have gaps between its marks, so its centre is a mean and needn't be a level. Weight in a distant band can pull a mark far out, and the centre too.", "The shares of the highest filled and the lowest empty state are means over any states that are degenerate with them. Those within 0.3 eV can differ, since a flatter band nearby can outweigh that state.", "The rest of the states lies in shells that aren't named, such as most elements' outer s, or in no orbital, as between the atoms. Most metals' empty p shells aren't projected on, so their neighbours' counts and shares take in part of that weight.", "These states are calculated without spin–orbit coupling, which would split Rb 4p, Sb 5p and Se 4p.", "The remaining notes are on the crystal's structure and ground state.", "The gap in r²SCAN+rVV10 is typically 20 to 30% too narrow, by our tests."], "structure": {"cell": {"a": 8.217, "c": 7.946}, "sites": [["Rb", "4c", 0, 0.5, 0], ["K", "2a", 0, 0, 0], ["Sb", "2b", 0, 0, 0.5], ["Se", "8i", 0.175, 0.175, 0.3157]], "relaxed_in": "r²SCAN+rVV10", "starting_structure": "a calculated one from the Alexandria database"}, "values": {"filled_shells": {"Rb 4p": {"electrons_per_atom": 6.0, "centre_eV": -10.14, "lower_mark_eV": -10.4, "upper_mark_eV": -10.0}, "K 3p": {"electrons_per_atom": 6.0, "centre_eV": -13.0, "lower_mark_eV": -13.1, "upper_mark_eV": -12.7}, "Sb 5s": {"electrons_per_atom": 1.4, "centre_eV": -9.73, "lower_mark_eV": -13.3, "upper_mark_eV": -7.6}, "Sb 5p": {"electrons_per_atom": 2.6, "centre_eV": null, "lower_mark_eV": null, "upper_mark_eV": -2.9}, "Se 4p": {"electrons_per_atom": 4.8, "centre_eV": -1.13, "lower_mark_eV": -3.7, "upper_mark_eV": -0.3}}, "shares_within_0.3_eV_of_the_valence_band_top_percent": {"Se 4p": 97, "the rest": 2}, "shares_within_0.3_eV_of_the_conduction_band_bottom_percent": {"Se 4p": 65, "Sb 5s": 26, "the rest": 9}, "shares_of_the_highest_filled_state_percent": {"Se 4p": 99, "the rest": 1}, "shares_of_the_lowest_empty_state_percent": {"Se 4p": 63, "Sb 5s": 29, "the rest": 8}}, "ground_state": {"method": "r²SCAN+rVV10", "program": "our DFT code", "energy_above_hull_meV_per_atom": 8, "magnetic_order": "none"}, "notes_on_the_results": {"notes": ["Part of Sb 5p lies far down, among the s bands, which pull its lower mark down to −11.8 eV, and can pull its centre too, which comes out at −4.61 eV, so neither is given as a value.", "The highest energy at which Rb 4p holds most of the states is −9.90 eV, and the next band begins 2.20 eV above that. The highest energy at which K 3p holds most of the states is −12.65 eV, and the next band begins 0.75 eV above that."]}, "run_times": {"this_property": ["Our DFT code, r²SCAN+rVV10 single point with density of states (8 atoms, 5×5×5 k-mesh, 10×10×10 k-mesh for the density of states): 14 s on 16 vCPUs (AMD EPYC)."]}}